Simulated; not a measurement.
{"molecule": "CHF2O", "what": "The cross section and rate for the ionisation of difluoromethoxy radical by electrons, with its polarisability, in the gas", "formula": "CHF2O", "smiles": "FC(F)[O]", "about": "Each species is calculated as one molecule in vacuum, in its lowest form found. Molecules are chosen to fill series, and some have never been made.", "series": ["The ions of fluoromethoxy radicals, in the gas"], "method": {"structure": "The lowest form found of the neutral, a doublet, from starts that the learned potential OrbMol-v2 proposed. It was relaxed in ωB97X-D3(BJ), in PySCF.", "cross_section": "The binary-encounter-Bethe (BEB) model of Kim and Rudd (Phys. Rev. A 50, 3954), a formula with no fitted constant, on the binding and kinetic energies of Hartree–Fock orbitals from PySCF 2.15.1. Those are in def2-TZVP. The level with the largest share (100%) of the orbital that ωB97X-D3(BJ)'s ion lacks is moved to ωB97M-V's vertical ionisation energy, as is any that lies above that, and the others keep Hartree–Fock's energies, which are often too deep. The rates depend strongly on those levels, so they're rougher than the peak. It's the total over all the ions that a collision gives, but leaves out excitation followed by autoionisation. Orbitals of like energies are listed together.", "on_G₀W₀'s_levels": "The same sum, on ωB97X-D3(BJ)'s orbitals in that basis, with their binding energies from PySCF's G₀W₀ (density-fitted, by analytic continuation), and with no level moved. Each estimates a band of the photoelectron spectrum, without spin–orbit coupling, though beyond about 20 eV a real band often breaks up into satellites. Levels that DFT puts deeper than 40 eV only keep DFT's energies, and are marked so. A level's make-up is Löwdin's, in the free atoms' orbitals. Each spin has levels of its own, which only roughly stand for the ion's multiplets.", "dipole_and_polarisability": "ωB97M-V without its VV10 term, in PySCF, with all electrons in x2c-TZVPPall and diffuse functions. The polarisability is the electronic part alone, from the dipole in small static fields."}, "checks_against_measurements": ["On 13 measured peak cross sections of main-group molecules (etchants, CO2 and halides of Si, Ga, Ge and Sn), BEB on Hartree–Fock's levels is off by a mean of 1.54 Å² (20.6%), and it misses the limits that were set beforehand (20% in values, 50% in their differences, and 85% of those with the right sign). Its mean signed error is -9.8%, and its largest is 3.71 Å². Its differences between related molecules are 38% off, and 10 of the 11 that are clearly not zero have the right sign. On those 13, BEB on G₀W₀'s levels is off by 22.7%, and misses the limits too. On 7 more (alcohols, oxides of nitrogen and C2H2), which are too few to judge, the two are off by 12.5% and 20.6%, or 16.1% and 19.5% with a rough value for SiMe4.", "The rates, and the cross sections away from the peak, aren't checked.", "On 240 measured photoelectron bands up to 20 eV, of 50 small closed-shell molecules with no metal (matched in order), G₀W₀ is off by a mean of 0.24 eV (1.6%) and at most 1.0 eV, which passes the limit of 3% that was set beforehand. On 58 measured first bands of closed shells, many with heavy atoms, G₀W₀ is off by a mean of 0.15 eV (1.3%) and at most 0.5 eV, which passes the limit of 3% that was set beforehand. Radicals' aren't checked.", "On 16 measured polarisabilities (of hydrides, halides, three metallocenes and OsO4), ωB97M-V is off by a mean of 0.31 Å³ (3.6%), which passes the limit of 6% that was set beforehand, as do its trends. It had no case like this one, so this counts as unchecked."], "vertical_ionisation_energy_eV": {"ωB97M-V": 13.15, "PBE0-D3(BJ)": 13.02, "r²SCAN-D4": 12.78, "B2GP-PLYP-D3(BJ)": 13.32, "CCSD(T)": 13.32}, "Hartree–Fock_orbitals_[binding_eV,kinetic_eV,electrons]": [[15.1, 71.4, 1, "moved to the ionisation energy"], [15.9, 65.4, 2], [16.3, 75.7, 1], [17.8, 91.7, 2], [18.0, 80.3, 2], [18.8, 86.2, 2], [19.4, 78.1, 1], [20.9, 73.1, 1], [21.6, 72.3, 2], [21.9, 73.9, 1], [22.0, 59.4, 1], [22.9, 57.9, 1], [25.5, 72.4, 1], [26.2, 69.6, 1], [36.8, 74.1, 1], [40.4, 81.3, 1], [44.2, 105.5, 2], [46.1, 93.2, 2], [312.5, 436.3, 2], [562.4, 794.5, 2], [716.6, 1013.4, 4]], "BEB_cross_section_Å²": {"15 eV": 0.0385, "20 eV": 0.402, "30 eV": 1.8, "50 eV": 3.58, "70 eV": 4.39, "100 eV": 4.81, "200 eV": 4.49, "500 eV": 3.0, "1000 eV": 1.92}, "its_peak": {"eV": 118, "Å²": 4.85}, "BEB_rate_coefficient_for_Maxwellian_electrons_m³_per_s": {"kT = 2 eV": {"value": 8.8e-18, "with_the_methods'_highest_and_lowest_ionisation_energies": [8.3e-18, 9.9e-18]}, "kT = 3 eV": {"value": 1.5e-16, "with_the_methods'_highest_and_lowest_ionisation_energies": [1.5e-16, 1.6e-16]}, "kT = 5 eV": {"value": 1.9e-15, "with_the_methods'_highest_and_lowest_ionisation_energies": [1.9e-15, 2e-15]}, "kT = 10 eV": {"value": 1.7e-14, "with_the_methods'_highest_and_lowest_ionisation_energies": [1.7e-14, 1.7e-14]}}, "on_G₀W₀'s_levels": {"G₀W₀_levels_[binding_eV,kinetic_eV,electrons,make-up]": [[13.5, 74.8, 1, "79% O 2p"], [14.2, 78.5, 1, "73% O 2p, 26% F 2p"], [14.6, 72.0, 2, "49% F 2p, 23% O 2p"], [15.8, 82.0, 1, "50% O 2p, 49% F 2p"], [15.8, 91.7, 2, "95% F 2p"], [16.5, 84.8, 3, "88% F 2p"], [16.9, 80.3, 1, "70% F 2p, 29% O 2p"], [18.8, 70.9, 1, "38% F 2p, 35% O 2p"], [19.3, 69.9, 1, "40% O 2p, 33% F 2p"], [20.1, 76.4, 2, "68% F 2p"], [20.2, 54.7, 1, "45% F 2p, 34% C 2p"], [20.8, 56.4, 1, "39% F 2p, 31% C 2p"], [23.4, 72.0, 2, "36% F 2p"], [32.8, 76.9, 1, "59% O 2s"], [34.4, 81.0, 1, "63% O 2s"], [38.1, 105.9, 2, "83% F 2s"], [40.3, 91.2, 2, "68% F 2s"], [285.9, 435.8, 2, "100% C 1s", "DFT's"], [525.7, 793.9, 2, "100% O 1s", "DFT's"], [674.7, 1012.8, 4, "100% F 1s", "DFT's"]], "BEB_cross_section_Å²": {"15 eV": 0.0535, "20 eV": 0.71, "30 eV": 2.43, "50 eV": 4.41, "70 eV": 5.26, "100 eV": 5.65, "200 eV": 5.18, "500 eV": 3.41, "1000 eV": 2.17}, "its_peak": {"eV": 112, "Å²": 5.67}, "BEB_rate_coefficient_for_Maxwellian_electrons_m³_per_s": {"kT = 2 eV": 1.5e-17, "kT = 3 eV": 2.5e-16, "kT = 5 eV": 2.8e-15, "kT = 10 eV": 2.3e-14}, "agreement": "Its first level, at 13.50 eV, is 3% above ωB97M-V's vertical ionisation energy. Its peak is 17% above that on Hartree–Fock's levels, and its rate at kT = 3 eV is 64% above theirs."}, "in_ωB97M-V": {"dipole_moment_D": 1.56, "mean_polarisability_Å³": 3.18}, "atoms_in_ωB97X-D3(BJ)_Å": "F 0.000 0.000 0.000; C 1.117 0.624 0.442; F 1.098 0.546 1.794; O 2.237 0.145 -0.097; H 1.100 1.688 0.129", "run_times": ["ωB97X-D3(BJ) relaxations of a neutral species, with its vibrations, and its single points in four functionals and with spin–orbit coupling, and its ions at that structure, its Hartree–Fock orbitals and its dipole in small fields, in PySCF (5 atoms): 273 s on 4 vCPUs (AMD EPYC).", "ωB97X-D3(BJ) single points of a neutral and its cation, with the neutral's Hartree–Fock orbitals and G0W0 levels, in PySCF (5 atoms): 21 s on 4 vCPUs (AMD EPYC)."]}